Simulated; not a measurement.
{"formula": "SrBi2Nb2O9", "space_group": "Cmc2_1", "property": "the optical frequencies, with the atoms that move in each", "method": {"name": "lattice dynamics at Γ, starting from the crystal as relaxed in r²SCANh", "program": "our DFT code", "run_in": "r²SCANh", "as_run": ["Our DFT code calculated the vibrations at Γ by perturbation theory in r²SCANh, for the relaxed crystal. The force constants come from a coarser k-mesh than usual, and are corrected by the change that r²SCAN shows between the two."], "in_general": "The harmonic frequencies at the zone centre of the primitive cell are calculated in the ground state's own method and magnetic order, for a metal or an insulator. They leave out the longitudinal shift, anharmonicity and the rest of the zone, so they can't show that a crystal is stable. Against 15 or more crystals' measurements, r²SCAN's and HSE06's highest frequency was typically 2 or 3% off, more if soft. Our DFT code gives the force constants, or VASP the forces on displaced atoms, from which our own scripts take them. The scripts impose the crystal's symmetry and the acoustic sum rule, and find the modes."}, "notes": ["Our DFT code calculated the vibrations at Γ by perturbation theory in r²SCANh, for the relaxed crystal. The force constants come from a coarser k-mesh than usual, and are corrected by the change that r²SCAN shows between the two."], "structure": {"cell": {"a": 24.929, "b": 5.559, "c": 5.58}, "sites": [["Sr", "4a", 0, 0.2504, 0], ["Bi", "8b", 0.1998, 0.2192, 0.0825], ["Nb", "8b", 0.0834, 0.2502, 0.4979], ["O", "4a", 0, 0.2953, 0.465], ["O", "8b", 0.0677, 0.0174, 0.7376], ["O", "8b", 0.0842, 0.4775, 0.2018], ["O", "8b", 0.1566, 0.1853, 0.4618], ["O", "8b", 0.2505, 0.4771, 0.2835]], "relaxed_in": "r²SCANh", "starting_structure": "a calculated one from the Materials Project"}, "values": {"lowest_optical_vibration_at_Γ_in_cm⁻¹": 39, "highest_vibration_at_Γ_without_the_longitudinal_shift_in_cm⁻¹": 904}, "notes_on_the_results": {"notes": ["Optical vibrations at Γ in cm⁻¹, each with the element that has the largest share of its kinetic energy: 39 (55% Bi), 44 (49% Bi), 46 (87% Bi), 49 (62% Bi), 75 (80% Bi), 76 (64% Bi), 83 (88% Bi), 84 (98% Bi), 93 (68% O), 99 (68% O), 103 (55% Bi), 110 (42% Bi), 123 (59% Bi), 125 (55% Nb), 131 (50% O), 139 (85% Sr), 141 (73% Bi), 141 (52% Sr), 144 (65% O), 153 (64% Sr), 153 (58% Nb), 154 (87% Bi), 157 (75% O), 164 (61% Sr), 168 (47% Sr), 181 (57% Sr), 181 (48% Nb), 207 (72% O), 210 (73% O), 213 (62% O), 227 (64% O), 228 (75% O), 231 (85% O), 234 (76% O), 242 (87% O), 243 (84% O), 251 (90% O), 255 (82% O), 269 (88% O), 272 (96% O), 277 (50% Nb), 277 (82% O), 277 (88% O), 307 (97% O), 310 (95% O), 313 (92% O), 314 (70% Nb), 329 (98% O), 330 (53% O), 333 (71% Nb), 336 (73% O), 358 (91% O), 364 (98% O), 369 (52% Nb), 372 (99% O), 422 (98% O), 426 (92% O), 427 (100% O), 434 (89% O), 441 (92% O), 445 (99% O), 450 (97% O), 452 (88% O), 457 (89% O), 468 (97% O), 497 (99% O), 523 (96% O), 552 (98% O), 565 (95% O), 572 (99% O), 578 (98% O), 598 (97% O), 632 (90% O), 634 (85% O), 641 (89% O), 647 (89% O), 651 (85% O), 751 (97% O), 799 (86% O), 903 (99% O), 904 (99% O). In a polar crystal these are the transverse frequencies.", "Each element's frequency in cm⁻¹, if one of its atoms moved in every primitive cell, all in step, with the other atoms held, as a root mean square over sites and directions: Sr 155, Bi 123, Nb 295 and O 439. The root mean square of all the frequencies at Γ, with the three acoustic ones as zero, is 374 cm⁻¹."]}, "run_times": {"this_calculation": ["Our DFT code, r²SCANh DFPT Γ-point phonons with their ground state (28 atoms, 15 k-points): 2.1 h on 32 vCPUs (Intel Xeon).", "Our DFT code, r²SCAN DFPT Γ-point phonons with their ground state, 2 runs (28 atoms): 68 s (15 k-points) and 1.7 min (48 k-points) on 16 vCPUs (Intel Xeon).", "Together these used 69 vCPU-hours."]}}